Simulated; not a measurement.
{"formula": "Sr3P4", "space_group": "Fdd2", "property": "phonon spectrum", "method": {"name": "harmonic phonons by finite displacements in r²SCAN+rVV10", "program": "The DFT code for the forces and phonopy 4.13 for the interpolation, with our own scripts for the force constants and sums", "known_error": "In our tests of r²SCAN on insulators without moments, the highest optical frequency at Γ, without any longitudinal shift, was typically 1.3% from the measured one (91 crystals) and the entropy at 298 K 1.2% (62), with nine in ten within about 6 and 4%, but one soft polar mode was 30% too low."}, "notes": ["The force constants are from frozen waves at 5 distinct wavevectors, on a superlattice that is at least 11 Å across.", "The LO–TO splitting is from Born charges and ε∞ found by perturbation theory with r²SCAN.", "The optical frequencies at Γ are without the shift of the longitudinal modes.", "The sums over the modes are given whether or not the crystal survives to each temperature, and leave out anharmonicity and thermal expansion.", "An instability between the calculated wavevectors could be missed, as could a weak one to a uniform strain.", "The Debye temperature is that of a Debye spectrum with the same mean frequency, and can lie far from the usual one, which rests on the sound waves.", "The dispersion's lines are in the reciprocal axes of the conventional cell, and run from Γ up to the wave that doubles the primitive cell. A point with * is interpolated, which is least sure for the lowest branches, and can make a real mode imaginary. At ζ = 0 the longitudinal modes have their shift for that direction.", "Wavevectors q are in the reciprocal axes of the conventional cell. After ≡ comes the shortest equivalent one."], "caution": "The crystal's structure or ground state is in some doubt; see the notes after the results.", "values": {"has_imaginary_modes": false, "highest_frequency_cm-1": 412, "optical_frequencies_at_gamma_cm-1": [78, 80, 84, 90, 98, 103, 104, 111, 116, 117, 118, 125, 125, 136, 148, 154, 158, 181, 184, 188, 189, 193, 195, 198, 206, 215, 219, 223, 224, 242, 247, 250, 257, 317, 319, 396, 403, 403, 407], "highest_longitudinal_frequency_at_gamma_cm-1": 412, "frequencies_at_zone_boundary_cm-1": {"q = (0, 1, 0)": [52, 52, 55, 55, 80, 80, 93, 93, 104, 104, 112, 112, 120, 120, 120, 120, 140, 140, 151, 151, 185, 185, 189, 189, 200, 200, 206, 206, 220, 220, 235, 235, 244, 244, 254, 254, 318, 318, 403, 403, 405, 405], "q = (1, 0, 0)": [60, 60, 64, 64, 85, 85, 91, 91, 99, 99, 104, 104, 120, 120, 124, 124, 145, 145, 154, 154, 184, 184, 186, 186, 198, 198, 212, 212, 217, 217, 224, 224, 242, 242, 257, 257, 318, 318, 403, 403, 408, 408], "q = (0, 0, 1) ≡ (1, 1, 0)": [61, 61, 78, 78, 78, 78, 90, 90, 94, 94, 116, 116, 118, 118, 122, 122, 139, 139, 155, 155, 185, 185, 188, 188, 200, 200, 206, 206, 219, 219, 226, 226, 244, 244, 254, 254, 318, 318, 401, 401, 409, 409], "q = (1/2, 1/2, 1/2)": [66, 68, 72, 76, 89, 94, 96, 98, 103, 111, 114, 118, 121, 124, 130, 136, 145, 147, 152, 161, 167, 173, 183, 188, 196, 196, 199, 205, 217, 220, 223, 225, 241, 245, 254, 257, 318, 319, 399, 402, 405, 410]}, "dispersion_cm-1": {"(ζ, 0, 0)": {"ζ = 0": [0, 0, 0, 78, 83, 84, 90, 99, 103, 104, 111, 116, 117, 118, 125, 128, 136, 148, 154, 163, 181, 188, 189, 189, 195, 198, 206, 215, 218, 219, 223, 226, 242, 247, 251, 257, 317, 319, 396, 403, 407, 412], "ζ = 1/2*": [34, 34, 56, 78, 78, 86, 91, 93, 93, 99, 111, 114, 117, 119, 125, 135, 136, 147, 153, 159, 183, 186, 187, 188, 196, 199, 208, 215, 217, 218, 224, 225, 242, 245, 254, 257, 318, 319, 398, 405, 406, 411], "ζ = 1": [60, 60, 64, 64, 85, 85, 91, 91, 99, 99, 104, 104, 120, 120, 124, 124, 145, 145, 154, 154, 184, 184, 186, 186, 198, 198, 212, 212, 217, 217, 224, 224, 242, 242, 257, 257, 318, 318, 403, 403, 408, 408]}, "(0, ζ, 0)": {"ζ = 0": [0, 0, 0, 78, 80, 87, 90, 99, 103, 104, 112, 116, 117, 118, 125, 125, 140, 149, 154, 158, 181, 184, 189, 193, 195, 198, 201, 206, 215, 223, 224, 242, 247, 248, 250, 258, 317, 319, 403, 403, 403, 407], "ζ = 1/2*": [28, 29, 45, 71, 77, 81, 87, 97, 108, 108, 110, 116, 117, 118, 124, 125, 140, 143, 147, 158, 182, 188, 190, 191, 193, 201, 203, 206, 216, 222, 227, 242, 243, 247, 251, 257, 318, 319, 403, 403, 404, 406], "ζ = 1": [52, 52, 55, 55, 80, 80, 93, 93, 104, 104, 112, 112, 120, 120, 120, 120, 140, 140, 151, 151, 185, 185, 189, 189, 200, 200, 206, 206, 220, 220, 235, 235, 244, 244, 254, 254, 318, 318, 403, 403, 405, 405]}, "(0, 0, ζ)": {"ζ = 0": [0, 0, 0, 78, 80, 84, 90, 99, 103, 104, 111, 116, 118, 118, 125, 127, 136, 148, 154, 158, 184, 188, 189, 189, 193, 198, 199, 206, 219, 223, 224, 242, 243, 250, 255, 257, 317, 320, 396, 403, 403, 410], "ζ = 1/2*": [63, 65, 75, 80, 89, 94, 94, 97, 101, 107, 111, 122, 124, 128, 129, 136, 145, 149, 149, 158, 167, 179, 183, 188, 193, 199, 200, 202, 219, 220, 223, 225, 241, 246, 252, 257, 318, 319, 398, 403, 404, 410], "ζ = 1": [61, 61, 78, 78, 78, 78, 90, 90, 94, 94, 116, 116, 118, 118, 122, 122, 139, 139, 155, 155, 185, 185, 188, 188, 200, 200, 206, 206, 219, 219, 226, 226, 244, 244, 254, 254, 318, 318, 401, 401, 409, 409]}}, "density_of_states": {"bin_width_cm-1": 25, "percent_of_modes": [0, 1, 6, 12, 14, 10, 5, 13, 12, 7, 5, 0, 5, 0, 0, 2, 8]}, "mean_frequency_cm-1": 186, "mean_frequency_by_element_cm-1": {"Sr": 118, "P": 237}, "debye_temperature_of_the_mean_frequency_K": 357, "widest_gap_cm-1": 76, "branch_groups": [{"branches": 36, "range_cm-1": [0, 258], "kinetic_energy_percent": {"P": 50, "Sr": 50}}, {"branches": 2, "range_cm-1": [317, 320], "kinetic_energy_percent": {"P": 99}}, {"branches": 4, "range_cm-1": [396, 412], "kinetic_energy_percent": {"P": 99}}], "zero_point_energy_meV_per_atom": 34.6, "vibrational_free_energy_meV_per_atom": {"50 K": 34, "100 K": 31, "200 K": 13, "298 K": -16, "600 K": -145, "1000 K": -375}, "vibrational_entropy_J_per_K_mol_atoms": {"50 K": 3.1, "100 K": 10.5, "200 K": 23.2, "298 K": 32.0, "600 K": 48.7, "1000 K": 61.3}, "isochoric_heat_capacity_J_per_K_mol_atoms": {"50 K": 6.7, "100 K": 14.8, "200 K": 21.1, "298 K": 23.0, "600 K": 24.4, "1000 K": 24.8}, "isochoric_specific_heat_at_298_K_J_per_g_K": 0.417, "mean_on_site_force_constant_N_per_m": {"Sr": 82, "P": 119}, "rms_displacement_along_one_axis_at_298_K_Å": {"Sr": 0.098, "P": 0.095}, "rms_displacement_along_one_axis_at_0_K_Å": {"Sr": 0.043, "P": 0.053}, "rms_displacement_by_axis_at_298_K_Å": {"Sr": {"a": 0.097, "b": 0.101, "c": 0.096}, "P": {"a": 0.096, "b": 0.096, "c": 0.093}}}, "structure": {"cell": {"a": 14.26, "b": 17.33, "c": 5.833}, "sites": [["Sr", "8a", 0, 0, 0], ["Sr", "16b", 0.0022, 0.1684, 0.5048], ["P", "16b", 0.0808, 0.4988, 1.002], ["P", "16b", 0.0915, 0.1726, 0.9948]], "relaxed_in": "r²SCAN+rVV10", "starting_structure": "a measured one from the Crystallography Open Database"}, "ground_state": {"method": "r²SCAN+rVV10", "program": "dft", "energy_above_hull_meV_per_atom": 0, "magnetic_order": "none"}, "notes_on_the_results": {"notes": ["The zone's boundary is listed only where a wave doubles the cell. The softest mode there has 68% of its kinetic energy on Sr and 32% on P.", "The remaining notes are on the crystal's structure and ground state.", "At its size, the gap in r²SCAN+rVV10 is typically 20 to 40% too narrow, by our tests, and can be under half the real one."]}, "run_times": {"this_property": ["r²SCAN+rVV10 single point (14 atoms, 96 k-points): 26 s on 4 vCPUs (AMD EPYC).", "r²SCAN+rVV10 single point, 97 runs: from 11 s (14 atoms, 96 k-points) to 36 s (28 atoms, 48 k-points) on 16 vCPUs (AMD EPYC), summing to 39 min.", "r²SCAN DFPT permittivity and Born charges with their ground state (14 atoms, 81 k-points, further k-points of its own for the field's response): 36 s on 16 vCPUs (AMD EPYC).", "phonopy, phonon spectrum and thermal properties from given force constants (14 atoms): 4 s on 4 vCPUs (AMD EPYC).", "phonopy, phonon density of states from given force constants (14 atoms): 3 s on 4 vCPUs (AMD EPYC).", "phonopy, phonon dispersion from given force constants (14 atoms): 1 s on 4 vCPUs (AMD EPYC).", "Together these used 11 vCPU-hours."]}}